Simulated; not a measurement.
{"title": "The resistivity that dilute Al adds to CoSi2", "method": "Plane-wave PAW DFT in our DFT code, at 570 eV with a Fermi–Dirac smearing of 0.1 eV. In a small cell of 81 sites, r²SCAN relaxed each defect from one or more shaken starts with no symmetry, and the lowest end was searched for lower electronic and magnetic states in each functional but LAK, which is run without spin, and only where r²SCAN finds no moment. A moment that gains under 0.01 eV is dropped. That form, and up to two within 0.2 eV of it, were then relaxed with their symmetry held in a large cell of 192 sites at the crystal's own lattice, which chose between them. The resistivity is that of a lone defect in the infinite metal, to all orders in the large cell's self-consistent potential (on 4×4×4 k-points), and is averaged over its equivalent sites and orientations. One at.% is one defect for each 100 of the crystal's atoms. At the Co site, a separate search in that small cell began with the guest in holes beside the empty site, or in the place of an unlike neighbour that had moved onto it. A few of its lowest new ends were further starts, and were ranked in the large cell too. One is taken if it's lower by about 0.02 eV or more. At the Co site, a lower form of another sort, with the guest well off that site or a host atom off its own, is given separately, as a pair. Its gain is from the final runs, while the energies of the next lowest ends are the relaxations', so the two can differ. PBEsol, RPBE and LAK take the same structure, scaled to their own volume of the crystal. It's the cold, dilute limit, with no phonons, clusters or Kondo effect, and with no spin–orbit coupling unless that is named.", "our tests": "In our r²SCAN tests on about ten symmetric defects in six good metals, a denser mesh or a smearing of 0.04 eV changed the resistivity by at most 2%, and a cell of half the size by at most 4% (or 5% for one very weak scatterer). On 28 impurities' places, about twice as many fresh starts of the same kinds found nothing lower by more than about 0.01 eV, but other kinds of start often did. The functionals' spread is no bound on the error. Every guest between the sites also had a separate search, which began with it in a host atom's place. That found a lower form for about one in twelve, all in compounds, and their records give that form or tell of it. About half of all the guests between the sites also had a wider search in VASP, which led to a form lower than ours for about 4% of them, so some of the rest probably have one too. Where H, B, C, N, O, F, P, S, Cl or Ar stands for a host atom, it was also searched from farther off that site. That found a lower form or pair at about one site in five, as their records say. Other guests had that search only in a few roomy hosts. About 600 of the searched sites also had a wider search in VASP, which led to a still lower form or pair at about 4% of them, so some of the rest probably have one too.", "lab check": "This method passed its lab check on elemental metals. The main method differed from the measured residual resistivities of 67 solutes and vacancies, in 12 elemental metals, by 30% on average, where our limit for passing is 35%. The 6 vacancies were off by a factor of 1.6 on average (5 too high), and the 12 solutes in cobalt by a factor of 1.6 on average (11 too low). The worst was a magnetic solute, too low by a factor of 4.9 in r²SCAN, but within a quarter in three other functionals. The main method differed from 6 less certain values, among them Ru's only two, by a factor of 2.3 on average. We found no measurement for Rh, Ir or a compound.", "host": {"formula": "CoSi2", "structure": "fluorite", "space group": "Fm-3m (225)", "a, b and c in r²SCAN, Å": [5.316, 5.316, 5.316]}, "defects": [{"defect": "Al between the sites", "the added resistivity in the dilute limit, in µΩ·cm per at.%, as a mean over directions": {"r²SCAN": 2.21, "PBEsol": 2.17, "RPBE": 2.31, "LAK": 2.34}, "the methods' range, as % of their mean": 8, "that resistivity from the small cell, in r²SCAN": {"relaxed": 1.7}, "the relaxed defect, in r²SCAN": {"nearest atoms' distances from it, Å (and those of their sites in the perfect crystal)": ["8 Si at 2.47 (2.30)", "6 Co at 2.59 (2.66)"], "largest move of a host atom, Å": 0.17, "swelling of the crystal at a fixed number of sites, Å³, from the stress": 9.3, "Bader charge, e": 2.38, "host atoms' median Bader charges, e": {"Co": -1.16, "Si": 0.58}}, "search": {"starts": 1}, "doubts": ["Some of these results are doubtful; see the notes after them."], "notes_on_the_results": {"doubts": ["The small cell's value is 23% lower, so the large one's may not have converged."]}}, {"defect": "Al on the Co site", "the added resistivity in the dilute limit, in µΩ·cm per at.%, as a mean over directions": {"r²SCAN": 4.85, "PBEsol": 4.8, "RPBE": 4.97, "LAK": 5.03}, "the methods' range, as % of their mean": 5, "that resistivity from the small cell, in r²SCAN": {"relaxed": 5.04, "with the host's atoms left on their sites": 9.15}, "the relaxed defect, in r²SCAN": {"nearest atoms' distances from it, Å (and those of their sites in the perfect crystal)": ["8 Si at 2.48 (2.30)"], "largest move of a host atom, Å": 0.18, "swelling of the crystal at a fixed number of sites, Å³, from the stress": 10.8, "Bader charge, e": 1.87, "host atoms' median Bader charges, e": {"Co": -1.17, "Si": 0.58}}, "search": {"starts": 1}, "notes_on_the_results": {"doubts": ["In r²SCAN it's only metastable, since the same atoms are 0.54 eV lower as a pair: Al on one of Si's sites, near Si on the Co site."]}}, {"defect": "Al on the Si site", "the added resistivity in the dilute limit, in µΩ·cm per at.%, as a mean over directions": {"r²SCAN": 1.16, "PBEsol": 1.1, "RPBE": 1.1, "LAK": 1.21}, "the methods' range, as % of their mean": 10, "that resistivity from the small cell, in r²SCAN": {"relaxed": 1.23, "with the host's atoms left on their sites": 1.78}, "the relaxed defect, in r²SCAN": {"nearest atoms' distances from it, Å (and those of their sites in the perfect crystal)": ["4 Co at 2.37 (2.30)", "6 Si at 2.66 (2.66)"], "largest move of a host atom, Å": 0.07, "swelling of the crystal at a fixed number of sites, Å³, from the stress": 3.3, "Bader charge, e": 2.2, "host atoms' median Bader charges, e": {"Co": -1.16, "Si": 0.58}}, "search": {"starts": 1}}], "lower pairs": [{"defect": "Al on one of Si's sites, near Si on the Co site", "the added resistivity in the dilute limit, in µΩ·cm per at.%, as a mean over directions": {"r²SCAN": 7.04, "PBEsol": 7.04, "RPBE": 7.25, "LAK": 7.2}, "the methods' range, as % of their mean": 3, "its energy less that of Al on the Co site, which has the same atoms, eV": {"r²SCAN": -0.54, "PBEsol": -0.54, "RPBE": -0.56}, "that resistivity from the small cell, in r²SCAN": {"relaxed": 7.25}, "the relaxed defect, in r²SCAN": {"nearest atoms' distances from it, Å (and those of their sites in the perfect crystal)": ["3 Co at 2.33 (2.27)", "1 Si at 2.47 (0.11)", "3 Si at 2.62 (2.59)", "3 Si at 2.79 (2.73)"], "largest move of a host atom, Å": 2.36, "distance from the site's middle, Å": 2.42, "its distance from the nearest site, which is Si's, Å": 0.11, "host atoms that moved over 1 Å": ["Si by 2.36 Å, to 0.05 Å from the nearest site, which is Co's"], "swelling of the crystal at a fixed number of sites, Å³, from the stress": 10.2, "Bader charge, e": 2.18, "host atoms' median Bader charges, e": {"Co": -1.17, "Si": 0.58}}, "search": {"starts": 2, "of which ended in this form": 1, "next lowest ends, in r²SCAN": [{"eV higher, in the large cell": 0.54, "nearest atoms": {"Si": 8}, "shortest distance, Å": 2.48}]}}], "where it sits": {"about": "Each place's energy over the lowest one's, in eV, with any host atom that it replaces returned to the crystal. Vibrations are left out, and this doesn't say how much dissolves. Those of the lower pairs that have a displaced host atom are left out of all this, and can be the lowest near a bound. The energies depend on the host's chemical potentials, and are given at the two outer bounds, where one of its own point defects costs nothing. A compound that forms a second phase first can stop an eV or more short of either. A functional is left out if those defects lack it, or if in it they would form by themselves. A place that is lowest at both bounds is lowest at any composition, and otherwise these don't settle it.", "at the bound that is rich in Co": {"between the sites": {"r²SCAN": 1.05, "PBEsol": 1.01, "RPBE": 1.2}, "on the Co site": {"r²SCAN": 1.74, "PBEsol": 1.64, "RPBE": 1.75}, "on the Si site": {"r²SCAN": 0.0, "PBEsol": 0.0, "RPBE": 0.0}}, "at the bound that is rich in Si": {"between the sites": {"r²SCAN": 0.58, "PBEsol": 0.58, "RPBE": 0.74}, "on the Co site": {"r²SCAN": 0.33, "PBEsol": 0.36, "RPBE": 0.39}, "on the Si site": {"r²SCAN": 0.0, "PBEsol": 0.0, "RPBE": 0.0}}, "halfway between those": {"between the sites": {"r²SCAN": 0.81, "PBEsol": 0.8, "RPBE": 0.97}, "on the Co site": {"r²SCAN": 1.04, "PBEsol": 1.0, "RPBE": 1.07}, "on the Si site": {"r²SCAN": 0.0, "PBEsol": 0.0, "RPBE": 0.0}}}, "series": ["The resistivity of Al between the sites in conductors for wiring", "The resistivity of foreign atoms between the sites of CoSi2", "The resistivity of Al in place of an atom in conductors for wiring", "The resistivity of foreign atoms on the Co site of CoSi2", "The resistivity of foreign atoms on the Si site of CoSi2", "The resistivity of Al paired with a vacancy or a displaced atom in conductors for wiring"], "structures, in r²SCAN": {"crystal": {"primitive vectors, Å": [[0.0, 2.658, 2.658], [2.658, 0.0, 2.658], [2.658, 2.658, 0.0]], "atoms, Å": ["Co 0 0 0", "Si 1.329 1.329 1.329", "Si 3.987 3.987 3.987"], "supercell, in primitive vectors": [[4, 0, 0], [0, 4, 0], [0, 0, 4]]}, "Al between the sites": {"place in the crystal, Å": [2.658, 2.658, 2.658], "nearest atoms, from there": ["Al 0 0 0", "Si -1.427 -1.427 -1.427", "Si 1.427 1.427 1.427", "Si 1.427 1.427 -1.427", "Si -1.427 -1.427 1.427", "Si 1.427 -1.427 1.427", "Si -1.427 1.427 -1.427", "Si -1.427 1.427 1.427", "Si 1.427 -1.427 -1.427", "Co 0 0 -2.587", "Co 0 -2.587 0", "Co 2.587 0 0", "Co -2.587 0 0", "Co 0 2.587 0", "Co 0 0 2.587"]}, "Al on the Co site": {"place in the crystal, Å": [0.0, 0.0, 0.0], "nearest atoms, from there": ["Al 0 0 0", "Si 1.433 1.433 1.433", "Si -1.433 -1.433 1.433", "Si -1.433 1.433 -1.433", "Si -1.433 1.433 1.433", "Si 1.433 -1.433 -1.433", "Si 1.433 -1.433 1.433", "Si 1.433 1.433 -1.433", "Si -1.433 -1.433 -1.433", "Co 2.664 2.664 0", "Co -2.664 -2.664 0", "Co 2.664 0 2.664", "Co 0 -2.664 2.664", "Co -2.664 0 -2.664", "Co 0 2.664 -2.664", "Co 0 2.664 2.664", "Co -2.664 0 2.664", "Co -2.664 2.664 0", "Co 0 -2.664 -2.664", "Co 2.664 0 -2.664", "Co 2.664 -2.664 0"]}, "Al on the Si site": {"place in the crystal, Å": [1.329, 1.329, 1.329], "nearest atoms, from there": ["Al 0 0 0", "Co -1.367 -1.367 -1.367", "Co 1.367 1.367 -1.367", "Co 1.367 -1.367 1.367", "Co -1.367 1.367 1.367", "Si 0 0 2.659", "Si 0 2.659 0", "Si -2.659 0 0", "Si 2.659 0 0", "Si 0 -2.659 0", "Si 0 0 -2.659", "Si 2.663 2.663 0.002", "Si -2.663 -2.663 0.002", "Si 2.663 0.002 2.663", "Si -0.002 -2.663 2.663", "Si -2.663 0.002 -2.663", "Si -0.002 2.663 -2.663", "Si 0.002 2.663 2.663", "Si -2.663 -0.002 2.663", "Si -2.663 2.663 -0.002", "Si 0.002 -2.663 -2.663", "Si 2.663 -0.002 -2.663", "Si 2.663 -2.663 -0.002"]}, "Al on one of Si's sites, near Si on the Co site": {"place of the site that lost its atom, Å": [0.0, 0.0, 0.0], "nearest atoms, from there": ["Si -0.031 -0.031 -0.031", "Al 1.395 1.395 1.395", "Si -1.394 1.419 1.419", "Si 1.419 -1.394 1.419", "Si 1.419 1.419 -1.394", "Si -1.427 -1.427 1.417", "Si -1.427 1.417 -1.427", "Si 1.417 -1.427 -1.427", "Si -1.426 -1.426 -1.426", "Co -0.001 -2.651 2.65", "Co -0.001 2.65 -2.651", "Co -2.651 -0.001 2.65", "Co -2.651 2.65 -0.001", "Co 2.65 -0.001 -2.651", "Co 2.65 -2.651 -0.001", "Co -2.661 -2.661 -0.005", "Co -2.661 -0.005 -2.661", "Co -0.005 -2.661 -2.661", "Co 2.694 2.694 -0.036", "Co 2.694 -0.036 2.694", "Co -0.036 2.694 2.694", "Si 1.33 1.33 4.009", "Si 1.33 4.009 1.33", "Si 4.009 1.33 1.33"]}}, "run_times": ["r²SCAN relaxation of the perfect crystal in our DFT code (3 atoms): 4 s on 8 vCPUs (AMD EPYC).", "r²SCAN relaxations from several starts, without symmetry, in our DFT code, 4 runs (81 to 82 atoms): 309 to 477 s each on 16 vCPUs (AMD EPYC).", "r²SCAN search for lower electronic states in our DFT code, 4 runs (81 to 82 atoms): 170 to 284 s each on 16 vCPUs (AMD EPYC).", "PBEsol stresses of the perfect crystal, for its volume, in our DFT code (3 atoms): 7 s on 8 vCPUs (AMD EPYC).", "PBEsol search for lower electronic states in our DFT code, 4 runs (81 to 82 atoms): 77 to 235 s each on 16 vCPUs (AMD EPYC, Intel Xeon).", "RPBE stresses of the perfect crystal, for its volume, in our DFT code (3 atoms): 8 s on 8 vCPUs (AMD EPYC).", "RPBE search for lower electronic states in our DFT code, 4 runs (81 to 82 atoms): 93 to 176 s each on 16 vCPUs (AMD EPYC).", "r²SCAN relaxation in our DFT code, 4 runs (192 to 193 atoms): 47 to 151 s each on 16 vCPUs (AMD EPYC).", "r²SCAN residual resistivity in our DFT code, 10 runs (81 to 193 atoms): 33 to 304 s each on 16 vCPUs (AMD EPYC).", "PBEsol residual resistivity in our DFT code, 4 runs (192 to 193 atoms): 100 to 233 s each on 16 vCPUs (AMD EPYC).", "RPBE residual resistivity in our DFT code, 4 runs (192 to 193 atoms): 128 to 240 s each on 16 vCPUs (AMD EPYC, Intel Xeon).", "LAK stresses of the perfect crystal, for its volume, in our DFT code (3 atoms): 12 s on 8 vCPUs (AMD EPYC).", "LAK residual resistivity in our DFT code, 4 runs (192 to 193 atoms): 165 to 278 s each on 16 vCPUs (AMD EPYC).", "r²SCAN single point on the perfect supercell in our DFT code, 2 runs (81 to 192 atoms): 10 to 18 s each on 16 vCPUs (AMD EPYC).", "PBEsol single point on the perfect supercell in our DFT code (192 atoms): 19 s on 16 vCPUs (AMD EPYC).", "RPBE single point on the perfect supercell in our DFT code (192 atoms): 17 s on 16 vCPUs (AMD EPYC).", "r²SCAN stresses of the perfect crystal, for its volume, in our DFT code (3 atoms): 13 s on 8 vCPUs (AMD EPYC)."]}